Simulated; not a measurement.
{"compound": "InBr3", "formula": "Br3In", "g_per_mol": 354.5, "ligands_with_charges_guessed_from_their_bond_lengths": {"Br": "[Br-]"}, "crystal": "The start is a measured structure (Staffel and Meyer, 1988, Zeitschrift fuer Anorganische und Allgemeine Chemie 563 27; COD 1539511). As it's used here, it's in C2/m and is made of endless layers, with 2 Br3In in a primitive cell.", "method": "Plane-wave PAW DFT in VASP 6.6.1, at 520 eV, without spin–orbit coupling. rev-vdW-DF2 relaxed the crystal, with its cell and in its starting symmetry unless a mode at Γ proved clearly unstable, and the free molecule. r²SCAN-D4, r²SCAN+rVV10 and, in all but the dearest crystals, PBE0-D4 are single points on those structures. The compound is taken to stay this crystal and to evaporate whole: melting, other crystal forms, the loss of a ligand and decomposition weren't calculated, so a value doesn't show that it can be sublimed. Each molecule is in a cube that keeps it over 9 Å from its images, with a dipole correction. The crystal's k-mesh is 3×3×3 for its energies, in a primitive cell of 6.7×6.8×6.8 Å. PBE0's exact exchange is cut off at 7 Å in both phases. No other size of molecule was tried in the vapour. Every method shares rev-vdW-DF2's harmonic vibrations. The crystal has no thermal expansion or disorder, which overstates the entropy of sublimation and the pressure. The gas is ideal, with one conformer and any mirror image. Above its melting point the real pressure is the liquid's, which is lower. The vibrations come from finite differences, of 0.007 Å in the gas and 0.015 Å in the crystal, in a cell of 40 atoms at one k-point, with Phonopy and no dipole–dipole correction. Imaginary modes count as real, and none as under 8 cm⁻¹.", "known_errors": ["In a check against measurements, rev-vdW-DF2 met our marks for enthalpies and temperatures, but missed our mark for changes between like compounds. They're mostly halides, carbonyls, cyclopentadienyls and β-diketonates, with no amide or alkoxide. Some vibrations, single points and gases' shapes were redone after its first scores.", "On 69 measured crystals the enthalpy's mean error was 13% in rev-vdW-DF2, 13% in r²SCAN-D4, 19% in r²SCAN+rVV10 and 11% in PBE0-D4, with biases of +8%, +3%, +17% and +3%. Part of that is the measurements', as two of one compound differ by 13% on average, in the 39 that have several. In rev-vdW-DF2 the change between 92 like pairs was off by 14 kJ/mol (81% of its mean size), with the right sign in 40 of the 53 changes of 10 kJ/mol or more.", "On 29, the kelvins at which a measured pressure is reached were off by 8%, 12%, 8% and 12%, in that order of methods, and the pressures by a mean 1.0, 1.6, 1.0 and 1.7 powers of ten. For the 16 metal-organics, hypothetical packings included, log10 of the calculated pressure over the measured one averaged +1.2, +1.9, +0.1 and +2.4, and 9 M(acac)3's entropies of sublimation were 12 to 20% too high, which r²SCAN+rVV10's high enthalpies offset.", "Hypothetical packings were off by 24% in 25 enthalpies and 15% in 6 temperatures, in rev-vdW-DF2. The worst temperature, ZrBr4's, was off by -44%.", "A second DFT program, our DFT code, repeated 44 early crystals' static energies on the same structures. It differed by a mean 1.5% in r²SCAN+rVV10, but was always lower in rev-vdW-DF2: by 4 to 7% for compounds with carbon, and by up to 18% for halides.", "In small crystals, 680 eV (six tested) or finer grids (five) moved the static energies by 0.6% at most. Another 3 Å on the least vacuum and the mesh's least repeat (eleven) moved them by up to 0.3%, or 2% in SbI3. A larger cell for the vibrations moved six crystals' entropies by up to 1.6%, and their lowest optical modes by up to 7%, but in 39 whose first cell had forces of over 0.04 eV/Å it moved the entropy by up to 6%, and in 17 of those a low mode by 10 to 58%. ", "For a random 30 early molecules of over 35 atoms, a longer search of the gas's shapes, from another seed, gained at most 0.6 kJ/mol (0.3% of the static energy). "], "spin": {"net_unpaired_electrons": "0", "about": "No other spin of the crystal's own molecule was calculated."}, "sublimation": [{"change": "InBr3, crystal → InBr3, gas", "static_energy_kJ_per_mol": {"rev-vdW-DF2": 139.5, "r²SCAN-D4": 141.2, "r²SCAN+rVV10": 154.6, "PBE0-D4": 150.1, "range": "15.1 kJ/mol, 10% of their mean size"}, "enthalpy_at_298_K_kJ_per_mol": {"rev-vdW-DF2": 134.7, "r²SCAN-D4": 136.4, "r²SCAN+rVV10": 149.8, "PBE0-D4": 145.2, "range": "15.1 kJ/mol, 11% of their mean size"}, "entropy_at_298_K_and_1_bar_J_per_mol_K": 196, "zero_point_change_kJ_per_mol": -2.2}, {"change": "2 InBr3, crystal → In2Br6 (the dimer), gas", "static_energy_kJ_per_mol": {"rev-vdW-DF2": 174.1, "r²SCAN-D4": 166.9, "r²SCAN+rVV10": 188.6, "PBE0-D4": 185.8, "range": "21.7 kJ/mol, 12% of their mean size"}, "enthalpy_at_298_K_kJ_per_mol": {"rev-vdW-DF2": 169.3, "r²SCAN-D4": 162.1, "r²SCAN+rVV10": 183.8, "PBE0-D4": 181.1, "range": "21.7 kJ/mol, 12% of their mean size"}, "entropy_at_298_K_and_1_bar_J_per_mol_K": 254, "zero_point_change_kJ_per_mol": -2.7}], "vapour_pressure_over_the_crystal": {"°C": [25, 200, 250, 300], "log10_Pa": {"rev-vdW-DF2": [-8.3, 0.4, 1.8, 3.1], "r²SCAN-D4": [-8.6, 0.5, 2.1, 3.4], "r²SCAN+rVV10": [-11.0, -1.3, 0.3, 1.7], "PBE0-D4": [-10.2, -0.8, 0.7, 2.1], "range": [2.7, 1.8, 1.8, 1.7]}, "K_at_which_it_is_133_Pa_(1_Torr)": {"rev-vdW-DF2": 535, "r²SCAN-D4": 524, "r²SCAN+rVV10": 590, "PBE0-D4": 576, "range": "66 K, 12% of their mean size"}, "share_of_the_molecules_there": {"InBr3": {"rev-vdW-DF2": 0.71, "r²SCAN-D4": 0.27, "r²SCAN+rVV10": 0.51, "PBE0-D4": 0.64}, "In2Br6 (the dimer)": {"rev-vdW-DF2": 0.29, "r²SCAN-D4": 0.73, "r²SCAN+rVV10": 0.49, "PBE0-D4": 0.36}}}, "parts_of_the_first_static_energy_kJ_per_mol": {"the_D4_term_of_r²SCAN-D4": 33.2, "the_D4_term_of_PBE0-D4": 82.9}, "in_rev-vdW-DF2": {"crystal": {"density_g_per_cm3": 4.676, "lowest_optical_modes_at_Γ_cm-1": "50 55 56 64 73 75 80 95 96 104 107 126", "space_group": "C2/m", "hall_symbol": "-C 2y", "cell_Å_and_degrees": [6.776, 11.729, 6.708, 90.0, 109.138, 90.0], "fractional_sites": "In 0.5000 0.6666 0.5000; Br 0.7666 0.0000 0.2507; Br 0.7525 0.1724 0.7460"}, "gas": {"InBr3": {"search": "The learned potential OrbMol-v2 relaxed 24 shaken starts, with its groups turned and its ligands swung about the metal. DFT relaxed the shape that it has in the crystal's start, and the potential's lowest. They ended within 0.3 kJ/mol.", "net_unpaired_electrons": 0, "ligand_atoms_at_bonding_distance": "In has 3 Br", "dipole_D": 0.0, "symmetry_within_0.3_Å": {"symmetry_number": 6}, "lowest_modes_cm-1": "57 57 72 197 268 268", "structure_Å": "In 0.000 0.000 0.000; Br -2.139 -0.787 0.928; Br 1.087 1.998 0.939; Br 1.051 -1.211 -1.866"}, "In2Br6 (the dimer)": {"search": "The learned potential OrbMol-v2 relaxed 32 shaken starts, with its groups turned and its ligands swung about the metal. DFT relaxed the shape that it has in the crystal's start, and the potential's lowest. They ended within 0.3 kJ/mol.", "net_unpaired_electrons": 0, "ligand_atoms_at_bonding_distance": "In has 4 Br (×2)", "dipole_D": 0.0, "symmetry_within_0.3_Å": {"symmetry_number": 4}, "lowest_modes_cm-1": "3 26 38 44 48 53 55 58 69 85 133 157", "structure_Å": "In -0.258 -1.326 -1.299; In 0.258 1.326 1.299; Br 1.757 -2.297 -2.330; Br -2.583 -1.946 -1.826; Br -1.757 2.297 2.330; Br 2.583 1.946 1.826; Br -0.050 1.343 -1.361; Br 0.050 -1.343 1.361"}}}, "doubts": ["Some of these results are doubtful; see the notes after them."], "notes_on_the_results": {"doubts": ["The relaxed volume is unusually far from the measured one."]}, "run_times": ["rev-vdW-DF2 relaxation of a crystal and its cell in VASP (8 atoms): 102 s on 16 vCPUs (Intel Xeon).", "rev-vdW-DF2 force constants of a crystal by finite differences in VASP (40 atoms): 364 s on 16 vCPUs (AMD EPYC).", "phonons and free energies from the force constants, in Phonopy (8 atoms): 2 s on 4 vCPUs (AMD EPYC).", "single points on a crystal, up to r²SCAN+rVV10, in VASP (8 atoms): 88 s on 16 vCPUs (Intel Xeon).", "single points on a crystal, up to PBE0, in VASP (8 atoms): 783 s on 16 vCPUs (Intel Xeon).", "a search of a molecule's shapes, with the learned potential OrbMol-v2, 2 runs (4 to 8 atoms): 18 to 26 s each on 8 vCPUs (AMD EPYC).", "rev-vdW-DF2 relaxation of a molecule in VASP, 4 runs (4 to 8 atoms): 99 to 305 s each on 16 vCPUs (AMD EPYC).", "rev-vdW-DF2 force constants of a molecule by finite differences in VASP, 2 runs (4 to 8 atoms): 296 to 604 s each on 16 vCPUs (AMD EPYC).", "single points on a molecule, up to r²SCAN+rVV10, in VASP, 2 runs (4 to 8 atoms): 263 to 270 s each on 16 vCPUs (AMD EPYC).", "single points on a molecule, up to PBE0, in VASP, 2 runs (4 to 8 atoms): 73 to 135 s each on 16 vCPUs (AMD EPYC, Intel Xeon)."]}